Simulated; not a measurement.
{"formula": "SrAg2As2", "space_group": "P4/nmm", "property": "orbital make-up of the electronic states", "method": {"name": "r²SCAN, with Löwdin's projections of the states", "program": "our DFT code", "known_error": "In our tests on 61 crystals, our DFT code and VASP agreed within 0.05 eV on a centre and 1 point on a share nine times in ten, but another choice of orbitals often changes a share by 10 to 60% of itself, and typically moves a centre by 0.1 eV, or by 0.3 for an early metal's d and 0.7 for a metal's p."}, "notes": ["Our DFT code projects the states on free atoms' orbitals, made orthogonal by Löwdin's method, and our own script averages over energy, so counts and shares are approximate.", "A shell's centre is the mean energy of the middle 80% of its filled states, over all its element's atoms, and its marks are the means around their 10% and 90% points. Its count includes its share of the bonds, so a formally empty shell has one too.", "Energies are from the Fermi level, and states are counted down to −12 eV, or −17 for As 4s and As 4p. A shell may have gaps between its marks, so its centre is a mean and needn't be a level. Weight in a distant band can pull a mark far out, and the centre too.", "Densities of states are of both spins, and are converged to about 5%, except beside narrow peaks and in dips. Those at the Fermi level are averaged over about 0.1 eV, so beside a steep edge they take in its tail.", "The rest of the states lies in shells that aren't named, such as most elements' outer s, or in no orbital, as between the atoms. Most metals' empty p shells aren't projected on, so their neighbours' counts and shares take in part of that weight.", "The empty d shell of Sr is projected on for the shares, and not for the counts.", "The d shell of Sr is wide enough to take in part of the neighbours' states, so its weight at the Fermi level can be too high."], "caution": "The crystal's structure or ground state is in some doubt; see the notes after the results.", "structure": {"origin_choice": 2, "cell": {"a": 4.449, "c": 11.242}, "sites": [["Sr", "2c", 0.25, 0.25, 0.2452], ["Ag", "2a", 0.75, 0.25, 0], ["Ag", "2c", 0.25, 0.25, 0.6335], ["As", "2b", 0.75, 0.25, 0.5], ["As", "2c", 0.25, 0.25, 0.8604]], "relaxed_in": "r²SCAN", "starting_structure": "a calculated one from the Open Quantum Materials Database"}, "values": {"filled_shells": {"Ag 4d": {"electrons_per_atom": 9.8, "centre_eV": -4.89, "lower_mark_eV": -5.8, "upper_mark_eV": -3.4}, "As 4s": {"electrons_per_atom": 1.8, "centre_eV": -10.83, "lower_mark_eV": -12.1, "upper_mark_eV": -5.2}, "As 4p": {"electrons_per_atom": 4.1, "centre_eV": -2.87, "lower_mark_eV": -5.8, "upper_mark_eV": -0.6}}, "states_at_the_fermi_level_per_eV_per_atom": 0.34, "mean_states_per_eV_per_atom_in_ranges_from_the_fermi_level": {"−1.5 to 0 eV": 0.47, "−0.3 to 0 eV": 0.35, "0 to 0.3 eV": 0.26, "0 to 1.5 eV": 0.15}, "shares_at_the_fermi_level_percent": {"As 4p": 68, "Ag 4d": 15, "Sr 4d": 10, "As 4s": 3, "the rest": 5}, "states_at_the_fermi_level_per_eV_per_atom_of_its_element": {"Sr 4d": 0.17, "Ag 4d": 0.13, "As 4s": 0.027, "As 4p": 0.58}}, "ground_state": {"method": "r²SCAN", "program": "our DFT code", "energy_above_hull_meV_per_atom": 70, "magnetic_order": "none"}, "notes_on_the_results": {"notes": ["Within 1.5 eV of the Fermi level the density of states, per eV and atom and averaged over about 0.1 eV, is highest (0.66) at the lower end of that range. Within 1.5 eV of the Fermi level it is lowest (0.096) at +1.35 eV.", "The remaining notes are on the crystal's structure and ground state.", "Another structure of this formula, one built by analogy with a form of BaAg₂As₂, in space group I4/mmm, lies 29 meV per atom below the crystal."]}, "run_times": {"this_property": ["Our DFT code, r²SCAN single point with density of states, 2 runs (10 atoms, 256 k-points, 1,350-point k-mesh for the density of states): 31 to 37 s each on 16 vCPUs (Intel Xeon).", "Of these, the runs added for the analysis of the shells (methods run: r²SCAN) used 8.3 vCPU-minutes.", "Of these, the runs added for the analysis of the Fermi level (methods run: r²SCAN) used 9.9 vCPU-minutes.", "A calculation may also rest on runs that weren't added for it."]}}